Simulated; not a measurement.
{"formula": "SrRuRhB2", "space_group": "I-4m2", "property": "plasma frequency and Fermi velocity", "method": {"name": "r²SCAN", "program": "The DFT code and BoltzTraP2 26.3.1", "known_error": "In our tests on 28 metals, its plasma frequencies missed the measured ones by 13% in the median and were mostly too high, most of all in the magnets Fe and FeSn, at 1.7 and 2.6 times the measured."}, "notes": ["BoltzTraP2 interpolated the bands from 264 irreducible k-points. The sums over the Fermi surface are at 300 K, without spin–orbit coupling. The plasma frequency is Drude's, unscreened. All electrons are taken to have one mean free path λ, which isn't calculated. Correlations that make electrons heavier are left out."], "structure": {"cell": {"a": 3.974, "c": 10.457}, "sites": [["Sr", "2a", 0, 0, 0], ["Ru", "2c", 0, 0.5, 0.25], ["Rh", "2d", 0, 0.5, 0.75], ["B", "4e", 0, 0, 0.3119]], "relaxed_in": "r²SCAN", "starting_structure": "a calculated one from the Alexandria database"}, "values": {"plasma_frequency_eV": 3.86, "rms_fermi_velocity_1e5_m_per_s": 5.29, "resistivity_times_mean_free_path_1e-16_ohm_m2": 17.8, "lowest_plasma_frequency_eV": 2.08, "highest_plasma_frequency_eV": 4.49, "resistivity_times_mean_free_path_along_best_axis_1e-16_ohm_m2": 13.1, "resistivity_times_mean_free_path_along_worst_axis_1e-16_ohm_m2": 62.9}, "ground_state": {"method": "r²SCAN", "program": "dft", "energy_above_hull_meV_per_atom": 4, "magnetic_order": "none"}, "notes_on_the_results": {"notes": ["The plasma frequency is 4.49 eV in the ab plane and 2.08 along c, with a root mean square of 3.86. On their own k-mesh, these sums have 0.34 states per eV and atom at the Fermi level.", "The resistivity times λ is 13.1 × 10⁻¹⁶ Ω m² in the ab plane and 62.9 along c, with a harmonic mean of 17.8."]}, "run_times": {"this_property": ["r²SCAN single point with band energies, 3 runs (5 atoms, 512 k-points): from 9 s (bands at 89 k-points) to 22 s (bands at 320 k-points) on 4 vCPUs (AMD EPYC), summing to 50 s.", "BoltzTraP2, band interpolation and Boltzmann transport, 2 runs (5 atoms, 2 bands): 3 s (89 irreducible k-points) and 3 s (264 irreducible k-points) on 4 vCPUs (AMD EPYC).", "Together these used 3.7 vCPU-minutes."]}}